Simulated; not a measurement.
{"film": "amorphous In–Ga–Zn oxide (In:Ga:Zn = 2:3:1)", "defect": "one N in place of an O", "series": "N atoms in place of O in amorphous In–Ga–Zn oxide (In:Ga:Zn = 2:3:1), from site to site", "method": "Plane-wave PAW DFT in our DFT code, at the one k-point (¼, ¼, ¼) and at the film's own fixed lattice. r²SCAN found the structures, with the middle of a smooth cutoff at 330 eV in the searches and then at 540 eV. HSE06, DD-PBE0 and HISS are single points at those structures, at 510 eV. DD-PBE0 has 1/ε∞ = 0.282 of exact exchange, by the film's calculated ε∞, and HISS is a double range-separated hybrid. An even number of electrons was relaxed without spin, and then tested for a lower magnetic state in r²SCAN, but not in the hybrids. \"HSE06, relaxed\" is no single point, but has each structure converged again in HSE06. At each charge DFT relaxed starting structures about the site. Where a first round of those gave a form of the wanted sort, with an even number of electrons, a learned potential proposed more. The lowest form of that sort was taken, which needn't be the lowest in the cell. Where hops were searched, it then settled, step by step, into any lower minimum that it reaches with its charge kept, either over less than 0.2 eV or, if that minimum is no hop away, by a way no higher than its lowest hop. The film wasn't annealed about it. At −1 it's the ion N³⁻ at the chosen O's site, or within 2.5 Å of it. At 0 that N has one hole, and at +1 it's bonded to a neighbouring O, wherever the two then lie. A lone N with two holes, or one that is bonded to several O, wasn't searched. A single hole counts as trapped if two atoms have at least 0.45 of its spin in r²SCAN, by Hirshfeld's moments. r²SCAN tends to spread a hole, and to distort the film too little about it. It may find none where a hybrid would, and the hybrids' single points may bind one too weakly. That, or a missed form, would make the correlation energy U too low. A formation energy has the Fermi level at the same method's conduction edge, counts N from ½N₂ and O from ½O₂ at rest, and has Kumagai and Oba's correction for a charge's images. A level (q/q′) is the Fermi level at which those charges' lowest forms tie. Unless they say otherwise, levels are counted from the same method's conduction edge in the perfect cell, with its atoms at rest, so a positive one is in the band. The valence edge is that cell's highest filled level, and a level under it means that the holes would rather be in the band. Two charges' forms may lie at different places, and what is calculated from both then includes the energy of that move. The edges are from a 2×2×2 mesh through Γ. Electrons that spread over more than a quarter of the atoms are the band's, and give no value. Atoms' charges and spins, lengths and harmonic wavenumbers are r²SCAN's, the last with all but the defect's own atoms held. A free energy adds the ideal gases, those atoms' modes and an O₂'s spin states, less the chosen O's three modes for each O of the film that those atoms include or replace, and no other change in the film's vibrations or edges. To see whether the glass itself had relaxed, each of r²SCAN's forms was undone and relaxed, which can miss a gain. A form one hop away wasn't, and may include one. It's the end of a hop that was recorded, and others may end lower. In, Ga and Zn count as bonded to O, F or N within 2.65, 2.35 and 2.5 Å, and to Cl within 0.35 more. Two anions are bonded within 2.1 Å, or 2.3 with Cl. A metal's count of O leaves out an added O₂. Its bond to O is broken or made if it passes that length by 0.15 Å on both sides. Coordinates are in Å from the middle of the defect's anions, or from the O that has most of a lone hole, as are a form's distances to the chosen site and to other forms. The film's change leaves out any atom that is added or taken out, with its bonds.", "film's_making": "The film is modelled by 8 cubic, periodic and stoichiometric cells of 174 atoms, with no surface and no hydrogen of their own. A learned potential cooled each from a melt, at 10 K/ps from 1,900 to 700 K, at no pressure. r²SCAN relaxed the cells to zero pressure, though a cube keeps a shear stress of about 1 GPa, and aged them: it put a vacancy (neutral, and +2) or a proton at each O, or a hydride beside each metal atom, relaxed, undid that and relaxed again, and kept any form that was over 0.04 eV lower with no O–O or metal–metal bond. A wider search can still find lower ones. A sputtered or ALD film isn't made so, and its structure may differ.", "known_errors": "At 30 sites of ten such defects in three compositions, r²SCAN's search was repeated with up to twice the starts and other random shakes. Of their 55 forms, 51 kept their energy within 0.05 eV. The other four differed by 0.3 to 0.5 eV (20 to 35% of r²SCAN's mean gap), two each way, so a search can miss a lower form. In cells four times as large, relaxed again in r²SCAN at the lower cutoff and with no new search, 55 formation energies moved by 0.13 eV, and 39 levels by 0.12 (root mean squares; both about 9% of that gap). Those of charged added O, of two holes and of two trapped electrons moved by up to 0.5. At the same structures, 16 r²SCAN levels differed in VASP by 0.04 eV, and 47 formation energies by 0.08 (root mean squares; 3 and 6% of that gap). From each method's conduction edge, 27 two-electron levels of added O, and of N, F or Cl in an O's place, lay on average 0.60 eV higher in r²SCAN than in the RPA with G₀W₀'s edge, and 0.42 higher in HSE06 (20 and 14% of G₀W₀'s gap). DD-PBE0's and HISS's differed from the RPA's by 2 and 4% of it (root mean squares).", "lab_check": "No energy or level of this defect in an amorphous film was compared with a measurement, so those and their trends with composition are unchecked. In crystals, the enthalpies of making Zn₃N₂, GaN and InN from their metals' oxides and N₂, with O₂ given off, were compared with measured ones, at 298 K and with r²SCAN's harmonic modes. HSE06's were 8% too low (0.39 eV for each N; a root mean square), which misses our bar of 0.2 eV, DD-PBE0's 8%, r²SCAN's 6% and HISS's 3%. HSE06's changes between metals were off by 22% of the measured changes, within our bar of 50%. In crystalline ZnO, the (0/−1) level's depth under the conduction edge was compared with a measured optical threshold. HSE06's was 45% too shallow (0.95 eV), which misses our bar of 0.3 eV, r²SCAN's 72%, DD-PBE0's 30% and HISS's 27%, though a threshold can overstate a level's depth. There HSE06 puts most of the neutral form's hole on N, as is observed. The level's change between oxides is unchecked. HSE06's gap of amorphous InGaZnO₄ is 21% under measured ones, and DD-PBE0's and HISS's are 8 to 9% over.", "cell": {"atoms": "In24 Ga36 Zn12 O102", "side_Å": 12.92, "film's_density_g/cm³": 5.81}, "site": "cell 8, site 137 (In2Ga2), an O that was chosen at random, apart from its cell's others", "that_O_in_the_perfect_film": {"its_metals_(and_how_many_O_each_has)": "Ga at 1.94 Å (5 O), Ga at 2.06 Å (5 O), In at 2.23 Å (5 O), In at 2.37 Å (6 O)", "Bader_charge_e": -1.32, "electron's_potential_energy_over_the_mean_at_O_eV": -0.22, "atoms_within_3.5_Å_of_it_xyz": "O 0.00 0.00 0.00; Ga -0.99 -1.40 -0.91; Ga 0.81 1.02 -1.59; In -1.86 0.95 0.78; In 2.17 -0.76 0.53; O -0.17 -0.47 -2.52; O 2.44 0.99 -0.64; O -2.61 -0.50 -0.71; O -1.29 -2.64 0.75; O 1.99 -1.99 -1.23; O -2.07 2.13 -0.97; O 1.28 -2.05 1.98; O -1.02 2.16 2.20; O 0.39 2.86 -1.88; O 2.62 0.59 2.19; In 1.06 1.90 2.70"}, "cell's_gap_eV": {"r²SCAN": 1.4, "HSE06": 2.5, "DD-PBE0": 3.52, "HISS": 3.47, "HSE06, relaxed": 2.58}, "calculated_static_permittivity_in_the_correction": 12.9, "charges": [{"charge": "+1", "starting_structures": "33, of which 1 shared their charge with a band, or had no bond to hold it", "it_is": "N bonded to an O", "bonds": ["O–N at 1.538 Å"], "its_anions": [{"atom": "O", "its_metals_(and_how_many_O_each_has)": "Ga at 1.83 Å (4 O), In at 2.32 Å (5 O)", "Bader_charge_e": -0.92}, {"atom": "N", "its_metals_(and_how_many_O_each_has)": "Ga at 1.94 Å (4 O), In at 2.22 Å (4 O), In at 2.22 Å (5 O)", "Bader_charge_e": -0.93}], "from_the_chosen_site_Å": 0.48, "film's_change": {"furthest_move": "O by 1.68 Å", "move_over_0.5_Å": "3 O and 1 In", "bonds_broken": "1 Ga–O and 1 Zn–O", "bonds_made": "2 In–O"}, "atoms_within_3.5_Å_xyz": "O 0.44 0.57 -0.27; N -0.44 -0.57 0.27; In 1.66 -1.22 0.57; Ga 0.30 0.94 -2.06; Ga -1.41 -1.64 -1.03; In -2.26 0.58 0.81; O -0.60 -0.62 -2.66; O 2.14 0.27 2.02; O 1.72 -2.12 -1.35; In 0.64 1.61 2.59; O -2.50 1.73 -0.96; O -1.42 1.89 2.15; O -3.08 -0.80 -0.83; O 1.01 -2.52 2.12; O 1.41 2.97 1.14", "its_own_atoms'_wavenumbers_cm⁻¹": [810, 597, 524, 482, 313, 209], "highest_filled_Kohn–Sham_level,_where_it's_over_the_valence_edge_and_lies_at_the_defect,_from_the_conduction_edge_eV": {"HSE06, relaxed": -2.35}, "formation_energy_eV": {"r²SCAN": 4.93, "HSE06": 5.02, "DD-PBE0": 5.46, "HISS": 5.49, "HSE06, relaxed": 5.08}, "of_which_the_images'_correction_in_r²SCAN_eV": 0.07, "to_add_for_a_free_energy_eV": {"against": "1 bar of N₂ and 0.2 bar of O₂"}}, {"charge": "0", "starting_structures": "8, of which 1 shared their charge with a band, or had no bond to hold it", "its_anions": [{"atom": "N", "its_metals_(and_how_many_O_each_has)": "Ga at 1.91 Å (4 O), In at 2.19 Å (4 O), In at 2.19 Å (5 O)", "Bader_charge_e": -1.18, "spin": 0.78}], "atoms_with_at_least_0.1_of_the_hole's_spin": [{"atom": "N", "its_metals_(and_how_many_O_each_has)": "Ga at 1.91 Å (4 O), In at 2.19 Å (4 O), In at 2.19 Å (5 O)", "Bader_charge_e": -1.18, "spin": 0.78, "is_the_defect's_own_atom": true}], "from_the_chosen_site_Å": 0.65, "film's_change": {"furthest_move": "In by 0.72 Å", "move_over_0.5_Å": "1 In, 1 Zn and 2 O", "bonds_broken": "2 Zn–O", "bonds_made": "1 In–O and 1 Zn–O"}, "atoms_within_3.5_Å_xyz": "N 0.00 0.00 0.00; Ga -0.90 -0.97 -1.38; In -1.72 1.27 0.48; In 2.16 -0.39 0.10; O -1.17 -2.39 0.37; O 2.22 1.43 -0.94; O -2.58 -0.11 -1.22; O 0.00 0.13 -2.88; O 1.59 -1.82 1.67; Ga 1.10 1.62 -2.34; O 2.28 -1.48 -1.76; Ga -2.17 -1.65 1.74; O -0.86 2.57 1.81; Ga 0.92 -0.87 3.07; O -1.94 2.41 -1.29; O 2.70 0.87 1.80; O -2.98 0.01 1.58; In 1.21 2.27 2.27", "formation_energy_eV": {"r²SCAN": 4.76, "HSE06": 4.79, "DD-PBE0": 4.79, "HISS": 4.83, "HSE06, relaxed": 4.81}}, {"charge": "−1", "starting_structures": "25", "it_is": "a nitride ion", "its_anions": [{"atom": "N", "its_metals_(and_how_many_O_each_has)": "Ga at 1.93 Å (4 O), Ga at 1.96 Å (4 O), In at 2.18 Å (4 O), In at 2.24 Å (5 O)", "Bader_charge_e": -1.58}], "from_the_chosen_site_Å": 0.11, "film's_change": {"furthest_move": "O by 0.29 Å", "bonds_made": "1 Zn–O"}, "atoms_within_3.5_Å_xyz": "N 0.00 0.00 0.00; Ga -1.02 -1.34 -0.95; Ga 0.76 1.07 -1.46; In -1.81 0.92 0.81; In 2.03 -0.74 0.58; O -0.23 -0.60 -2.63; O 2.49 1.05 -0.61; O -2.70 -0.47 -0.75; O 1.99 -2.01 -1.20; O -1.41 -2.70 0.84; O -2.12 2.16 -0.93; O 1.24 -2.09 2.07; O -1.12 2.21 2.27; O 2.57 0.66 2.20; O 0.35 2.91 -1.82; In 0.96 1.91 2.73", "its_own_atoms'_wavenumbers_cm⁻¹": [635, 541, 500], "highest_filled_Kohn–Sham_level,_where_it's_over_the_valence_edge_and_lies_at_the_defect,_from_the_conduction_edge_eV": {"DD-PBE0": -3.31, "HISS": -3.18, "HSE06, relaxed": -2.39}, "formation_energy_eV": {"r²SCAN": 3.71, "HSE06": 3.48, "DD-PBE0": 3.08, "HISS": 3.3, "HSE06, relaxed": 3.45}, "of_which_the_images'_correction_in_r²SCAN_eV": 0.1, "to_add_for_a_free_energy_eV": {"against": "1 bar of N₂ and 0.2 bar of O₂", "100 °C": -0.04}}], "between_the_charges'_forms_in_r²SCAN_Å": {"+1 and 0": 0.9, "+1 and −1": 0.4, "0 and −1": 0.7}, "levels_from_the_conduction_edge_eV": {"(+1/−1)": {"r²SCAN": -0.61, "HSE06": -0.77, "DD-PBE0": -1.19, "HISS": -1.1, "HSE06, relaxed": -0.82}, "(+1/0)": {"r²SCAN": -0.17, "HSE06": -0.23, "DD-PBE0": -0.67, "HISS": -0.66, "HSE06, relaxed": -0.27}, "(0/−1)": {"r²SCAN": -1.05, "HSE06": -1.32, "DD-PBE0": -1.72, "HISS": -1.53, "HSE06, relaxed": -1.36}}, "those_levels_over_the_valence_edge_eV": {"(+1/−1)": {"r²SCAN": 0.79, "HSE06": 1.73, "DD-PBE0": 2.33, "HISS": 2.38, "HSE06, relaxed": 1.77}, "(+1/0)": {"r²SCAN": 1.23, "HSE06": 2.27, "DD-PBE0": 2.85, "HISS": 2.81, "HSE06, relaxed": 2.31}, "(0/−1)": {"r²SCAN": 0.34, "HSE06": 1.19, "DD-PBE0": 1.8, "HISS": 1.94, "HSE06, relaxed": 1.23}}, "correlation_energy_U,_the_second_electron's_level_less_the_first's_eV": {"r²SCAN": -0.89, "HSE06": -1.09, "DD-PBE0": -1.05, "HISS": -0.87, "HSE06, relaxed": -1.08}, "stablest_of_these_charges_at_the_conduction_edge,_before_any_hop": {"r²SCAN": "−1", "HSE06": "−1", "DD-PBE0": "−1", "HISS": "−1", "HSE06, relaxed": "−1"}, "those_methods_agree_on_it": true, "formation_energy_of_this_site's_bare_vacancy,_before_any_settling_elsewhere,_by_charge_eV": {"+2": {"r²SCAN": 3.72, "HSE06": 3.89, "DD-PBE0": 4.78, "HISS": 4.9, "HSE06, relaxed": 4.0}, "0": {"r²SCAN": 4.18, "HSE06": 3.94, "DD-PBE0": 4.01, "HISS": 4.33, "HSE06, relaxed": 3.95}}, "energy_of_filling_it_from_½N₂,_with_electrons_at_the_conduction_edge_eV": {"from charge 0 to −1": {"r²SCAN": -0.47, "HSE06": -0.46, "DD-PBE0": -0.93, "HISS": -1.03, "HSE06, relaxed": -0.51}, "from charge +2 to −1": {"r²SCAN": -0.02, "HSE06": -0.41, "DD-PBE0": -1.7, "HISS": -1.6, "HSE06, relaxed": -0.55}}, "note_on_the_runs": "A run of rough relaxations has up to four, with the time of all and the steps of the longest.", "run_times": ["rough r²SCAN relaxations of a search, in our DFT code, 40 runs (174 atoms): 93 to 3,801 s each on 4 vCPUs (AMD EPYC, Intel Xeon).", "relaxations with a learned potential, and not DFT, 2 runs (174 atoms): 6 to 7 s each on one shared H100.", "r²SCAN relaxation and single point, in our DFT code, 4 runs (174 atoms): 195 to 963 s each on 8 vCPUs (AMD EPYC, Intel Xeon).", "single points in HSE06, DD-PBE0, HISS, with the search for lower states, in our DFT code, 4 runs (174 atoms): 41 to 95 s each on one H100.", "HSE06 relaxation and single point, in our DFT code, 4 runs (174 atoms): 23 to 49 s each on one H100.", "r²SCAN force constants by finite differences, in our DFT code, 3 runs (174 atoms): 252 to 1,637 s each on 8 vCPUs (AMD EPYC, Intel Xeon).", "the molecule N₂ in each method, with its modes, in our DFT code (2 atoms): 356 s on 8 vCPUs (Intel Xeon).", "the molecule O₂ in each method, in our DFT code (2 atoms): 42 s on one H200.", "single points in r²SCAN, HSE06, DD-PBE0, HISS, with the search for lower states, in our DFT code (174 atoms): 132 s on one H100.", "single points in HSE06, with the search for lower states, in our DFT code (174 atoms): 39 s on one H100."]}